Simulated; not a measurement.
{"formula": "GaAl3N4", "space_group": "P-43m", "property": "point defect", "of": {"defect": "Si on Al's site"}, "method": {"name": "DD-RSH-CAM supercell at one k-point, with the atoms held where r²SCAN left them after a search in PBEsol, and corrected for its size", "program": "VASP 6.6.1, with our DFT code for the band gap and the permittivities, and pydefect 0.10.1 for the correction", "known_error": "Seventeen donors' levels were 0.19 eV from measured ones on average, but the six deeper than 0.1 eV were 0.4 off and the worst 1.7."}, "notes": ["Charges from +1 to −1 were calculated, in a supercell of 72 atoms whose images lie 9.8 Å apart. There, at one mean-value k-point, away from Γ, VASP relaxed seven defect structures with PBEsol, and then, with r²SCAN, the best at each charge that the defect held. A relaxation stops, often at its first step in the second functional, once it is predicted to gain under 4 meV more in the first or 8 meV in the second, and that gain is counted. One that runs out of steps may have up to 50 meV left. The size correction (after Kumagai and Oba) uses a static permittivity of 8.4.", "Only the nearest neighbours are listed, so longer bonds may be left out.", "A shallow level's depth isn't the hybrid's own, since the model takes its mass and permittivity from the study in r²SCAN.", "The remaining notes are on the crystal's structure and ground state.", "The gap in r²SCAN is typically 20 to 30% too narrow, by our tests."], "caution": "Some of these results are doubtful; see the notes after them.", "values": {"host_band_gap_eV": 5.49, "stable_charges": [1, 0], "transition_levels": [{"charges": "+1/0", "above_valence_band_eV": 5.39, "below_conduction_band_eV": 0.1, "kind": "shallow donor"}]}, "structure": {"cell": {"a": 4.401}, "sites": [["Ga", "1a", 0, 0, 0], ["Al", "3c", 0, 0.5, 0.5], ["N", "4e", 0.2555, 0.2555, 0.2555]], "relaxed_in": "r²SCAN", "starting_structure": "a calculated one from the Open Quantum Materials Database"}, "ground_state": {"method": "r²SCAN", "program": "our DFT code", "energy_above_hull_meV_per_atom": 20, "magnetic_order": "none"}, "notes_on_the_results": {"notes": ["VASP then ran DD-RSH-CAM on three of the defect's structures and on the perfect cell, with the atoms held. Those are the states that were stable in r²SCAN or might become so, and the hybrid hasn't tested any other charge. The valence-band top is the perfect cell's highest level, moved by r²SCAN's step from its k-point to the true top, and the gap of 5.5 eV is DD-RSH-CAM's by our DFT code. DD-RSH-CAM's share of exact exchange falls from 100% at short range to 22% at long range, which is the inverse of the crystal's electronic permittivity, and is half way between at 0.3 Å.", "As the Fermi level rises through the gap, the defect's charge goes from +1 to 0. (+1/0) is shallow: no deeper state of its electron was found, and a hydrogen-like model with a calculated band mass of 0.54 free-electron masses binds it by roughly 0.1 eV. No negative state was found to be stable in the gap (though the crossing (+1/−1) lies only 0.18 eV inside the conduction band).", "Counting from the valence-band top, the study from r²SCAN's energies, in HSE06's gap of 4.6 eV, has (+1/0) shallow, about 0.1 eV from the conduction-band bottom by a hydrogen-like model.", "At a charge of +1, it has 4 N at 1.78 Å, where Al had 4 N at 1.89 Å.", "In DD-RSH-CAM some of the charge is in a band at a charge of 0, so that state is left out.", "These further numbers aren't settled. A state at a charge of 0 isn't counted, since some of the charge is in a band. If it is counted, then by DD-RSH-CAM's own states, at +1, 0 and −1, (+1/0) lies 0.09 eV below the conduction-band bottom. The energy of so spread an electron depends on the cell. At its one k-point, the perfect crystal's lowest empty level lies 0.73 eV above the conduction-band bottom, and the electron gains up to 0.43 eV by exchange with itself.", "The remaining notes are on the crystal's structure and ground state.", "Another structure of this formula, one from Alexandria in space group Pmn2_1, lies 18 meV per atom below the crystal."]}, "run_times": {"this_property": ["Our DFT code, r²SCAN DFPT permittivity and Born charges with their ground state (8 atoms, 5×5×5 k-mesh, further k-points of its own for the field's response): 10 s on 4 vCPUs (AMD EPYC).", "Our DFT code, RPA@r²SCAN dielectric matrix at one q-point with its ground state (8 atoms, 4 k-points, 765 empty bands, 150 eV screening cutoff): 6 s on 4 vCPUs (AMD EPYC).", "Our DFT code, DD-RSH-CAM single point (8 atoms, 54 k-points): 8 s on 16 vCPUs (AMD EPYC).", "Our DFT code, DD-RSH-CAM's screened stand-in single point with band energies (8 atoms, 54 k-points, bands at 1 k-point): 11 s on 16 vCPUs (AMD EPYC).", "Our DFT code, r²SCAN single point (8 atoms, 5×5×5 k-mesh): 5 s on 4 vCPUs (AMD EPYC).", "Our DFT code, HSE06 single point with band energies (8 atoms, 54 k-points, bands at 1 k-point): 8 s on 16 vCPUs (AMD EPYC).", "Our DFT code, r²SCAN single point with band energies (8 atoms, 256 k-points, bands at 4 k-points): 6 s on 4 vCPUs (AMD EPYC).", "Our DFT code, r²SCAN DFPT Γ-point phonons, permittivity and Born charges with their ground state (8 atoms, 5×5×5 k-mesh, further k-points of its own for the field's response): 20 s on 4 vCPUs (AMD EPYC).", "pydefect, finite-size charge corrections, 11 runs: 2 to 4 s each on 4 vCPUs, summing to 35 s.", "Its runs, timed or not, include those on the perfect crystal, and the semilocal search for the defect's structures."]}}